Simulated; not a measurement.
{"formula": "Ni3Ti3Te2O16", "space_group": "Cm", "property": "orbital make-up of the electronic states", "method": {"name": "r²SCAN+U (U = 2.4 eV on Ni and 1.4 eV on Ti), with Löwdin's projections of the states", "program": "our DFT code", "known_error": "In our tests on eleven compounds of Cr to Ni, VASP's U, which acts on other orbitals than our DFT code's, gave the d states 1 to 9 points more of the valence edge, in one made the lowest empty state another band's, and moved the d states' centre up by up to 0.4 eV and the anion's p down by up to 0.6 in the five where those were compared, while another choice of orbitals often changes a share by 10 to 60% of itself."}, "notes": ["Our DFT code projects the states on free atoms' orbitals, made orthogonal by Löwdin's method, and our own script averages over energy, so counts and shares are approximate.", "A shell's centre is the mean energy of the middle 80% of its filled states, over all its element's atoms, and its marks are the means around their 10% and 90% points. Its count includes its share of the bonds, so a formally empty shell has one too.", "What a shell has below the lowest energy that is counted, as in the 2s bands of N, O and F, is left out, so its count can be short.", "Energies are from the valence-band top, and states are counted down to −12 eV, or −17 for Te 5s. A shell may have gaps between its marks, so its centre is a mean and needn't be a level. Weight in a distant band can pull a mark far out, and the centre too.", "The U lowers the filled states of the shell that it acts on and raises the empty ones, so these figures depend on its size.", "The shares of the highest filled and the lowest empty state are means over any states that are degenerate with them. Those within 0.3 eV can differ, since a flatter band nearby can outweigh that state.", "The rest of the states lies in shells that aren't named, such as most elements' outer s, or in no orbital, as between the atoms. Most metals' empty p shells aren't projected on, so their neighbours' counts and shares take in part of that weight.", "These states are calculated without spin–orbit coupling, which would split Te 5p.", "The remaining notes are on the crystal's structure and ground state.", "In our tests on oxides of divalent Mn or Ni, the gap in r²SCAN with a U was mostly too narrow, by up to 1.8 eV.", "r²SCAN+U can choose the wrong magnetic order, or give one to a crystal that really has none."], "caution": "The crystal's structure or ground state is in some doubt; see the notes after the results.", "values": {"filled_shells": {"Ni 3d": {"electrons_per_atom": 8.1, "centre_eV": -3.26, "lower_mark_eV": -5.5, "upper_mark_eV": -1.1}, "Ti 3d": {"electrons_per_atom": 1.9, "centre_eV": -3.7, "lower_mark_eV": -6.0, "upper_mark_eV": -1.6}, "Te 5s": {"electrons_per_atom": 0.7, "centre_eV": -10.14, "lower_mark_eV": -10.4, "upper_mark_eV": -7.8}, "Te 5p": {"electrons_per_atom": 1.2, "centre_eV": -6.13, "lower_mark_eV": -6.8, "upper_mark_eV": -3.5}, "O 2p": {"electrons_per_atom": 4.9, "centre_eV": -3.13, "lower_mark_eV": -6.0, "upper_mark_eV": -1.1}}, "shares_within_0.3_eV_of_the_valence_band_top_percent": {"O 2p": 71, "Ni 3d": 24, "Ti 3d": 3, "the rest": 2}, "shares_within_0.3_eV_of_the_conduction_band_bottom_percent": {"O 2p": 58, "Ni 3d": 34, "Ti 3d": 3, "the rest": 4}, "shares_of_the_highest_filled_state_percent": {"O 2p": 72, "Ni 3d": 24, "Ti 3d": 2, "the rest": 2}, "shares_of_the_lowest_empty_state_percent": {"O 2p": 55, "Ni 3d": 38, "Ti 3d": 2, "Te 5p": 1, "the rest": 5}, "other_spins_edge_below_the_valence_band_top_eV": 0.54, "other_spins_edge_above_the_conduction_band_bottom_eV": 1.64, "top_and_bottom_have_opposite_spins": false}, "structure": {"cell": {"a": 10.315, "b": 5.848, "c": 9.12, "beta": 90.9}, "sites": [["Ni", "2a", 0, 0, 0], ["Ni", "4b", 0.0824, 0.2536, 0.5023], ["Ti", "2a", 0.3303, 0, 0.5121], ["Ti", "4b", 0.2579, 0.2512, 0.0043], ["Te", "2a", 0.5099, 0, 0.7782], ["Te", "2a", 0.8461, 0, 0.2832], ["O", "2a", 0.0089, 0, 0.3867], ["O", "2a", 0.1632, 0, 0.5951], ["O", "2a", 0.1769, 0, 0.093], ["O", "2a", 0.3546, 0, 0.9005], ["O", "2a", 0.5058, 0, 0.4069], ["O", "2a", 0.6468, 0, 0.6306], ["O", "2a", 0.6979, 0, 0.1421], ["O", "2a", 0.8231, 0, 0.895], ["O", "4b", 0.0891, 0.2639, 0.8904], ["O", "4b", 0.2687, 0.2619, 0.397], ["O", "4b", 0.4066, 0.2767, 0.1432], ["O", "4b", 0.4249, 0.2145, 0.6444]], "relaxed_in": "r²SCAN+U (U = 2.4 eV on Ni and 1.4 eV on Ti)", "starting_structure": "a calculated one from the Alexandria database"}, "ground_state": {"method": "r²SCAN+U", "program": "our DFT code", "energy_above_hull_meV_per_atom": 123, "magnetic_order": "ferromagnetic", "kind_of_order_is_decided_in_this_method": false}, "notes_on_the_results": {"notes": ["The remaining notes are on the crystal's structure and ground state.", "The magnetic order is undecided, since the lowest states are too close to rank with confidence.", "The electrons with a U may settle in several states, and this is the lowest that a search found in this cell."]}, "run_times": {"this_property": ["Our DFT code, r²SCAN+U single point with density of states (24 atoms, 144 k-points, 726-point k-mesh for the density of states, spin-polarised): 4.3 min on 16 vCPUs (AMD EPYC)."]}}